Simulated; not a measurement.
{"step": "CH2NCH* → CHNCH* + H*", "face": "Ir(111)", "about": "Part of a network of reactions for the thermal atomic layer deposition of Ir on itself. The slab was cut from the crystal at rev-vdW-DF2's lattice (a = 3.859 Å), and is 11.1 Å thick, with its lowest 67% of atoms held. In rev-vdW-DF2's tests of this slab with Cl, CO and an adatom, a finer k-mesh than the energies' moved an energy of adsorption by up to 0.02 eV (1.0%), a wider cell (where the site was the same) by 0.05 eV (2.3%), and more held layers by 0.06 eV (2.9%), where the percentages are of those energies' mean size.", "method": "Plane-wave PAW DFT in our DFT code. rev-vdW-DF2 made the structures and vibrations, from starts that learned potentials proposed, and r²SCAN+rVV10, optB88-vdW and RPBE are single points on those structures. optB88-vdW is close kin to rev-vdW-DF2, so their agreement shows little, and RPBE has no dispersion, so it binds large fragments too weakly. A star marks what is adsorbed. Each fragment is alone in its cell on a clean face, where a film that grows is crowded and rough. Energies are electronic, with no zero-point energy unless they say so. The slab is Ir96, with its lowest 64 atoms held, in a cell of 1.03 nm² by 27.5 Å, with a dipole correction. Its k-mesh is 2×2 shifted for structures and 3×3 shifted for energies, which are extrapolated from a Gaussian smearing of 0.2 eV. Each energy had a search for lower electronic states. rev-vdW-DF2's also tested for a magnet, and the other methods have spin only where it found one. Wavenumbers are with the slab held still, so by the reduced mass the stretch of a bond to one of its atoms is too low, by up to about half where that atom is much the lighter. Reactants and products are each at their lowest found, and apart, from runs that aren't among those timed here. Atoms count as bonded within 1.22 times the sum of their covalent radii plus 0.1 Å, and hollows of different stacking aren't told apart.", "search": "The learned potential PET-MAD began 18 scans and 40 guesses with the bonds half made, and refined the lowest, which it also tried at 24 other places. Another learned potential climbed from 32 copies of the lowest tops. DFT tried 2 of the lowest paths, and a lower one may exist. Moves between sites and conformers are taken to be faster than the step. One calculator jumped between all these structures, which is the likely cause of any warning on its trajectory's energy.", "known_errors": ["Against 15 barriers of small molecules on Ru, Rh, Ir and NiAl, derived from measurements (three are those of functionals that match molecular beams, one of them RPBE), the mean absolute error was 0.41 eV (46% of the mean size) in rev-vdW-DF2, 0.50 (55%) in r²SCAN+rVV10, 0.35 (39%) in optB88-vdW and 0.16 (18%) in RPBE. On average rev-vdW-DF2 put the 7 from the gas 0.56 eV (77%) too low, the 5 splittings on the surface 0.29 eV (31%) too low and the 3 recombinations 0.28 eV (22%) too high. In rev-vdW-DF2, 29 differences between them of over 0.2 eV (0.87 on average) were 58% off, and 86% had the right sign. So rev-vdW-DF2 missed our pass mark (0.2 eV and 25%, with differences under 50% off and 85% right in sign). RPBE met it. Trends between faces are barely tested. No measured case had a halogen, a precursor or a large ligand, or was on Mo or a silicide.", "A random 162 steps were searched again on PET-MAD alone, about three times as hard and from another seed. In rev-vdW-DF2 its top was over 0.1 eV lower (about 14% of a typical barrier) in 24, and that much higher in 11. Only 10 of the lower ones were converged saddles that lead to the products, and those were at most 0.5 eV lower.", "As a test of the program alone, VASP made r²SCAN+rVV10 single points on the same structures for 1099 steps of smaller fragments without spin. Its barriers differed from our DFT code's by a mean 0.004 eV (0.6% of their mean size), and by at most 0.03."], "outcome": "The top is a saddle that was converged on DFT's forces, with a negative curvature along its mode. DFT relaxations from its two sides gave the structures before and after it. Those could stop at 0.05 eV/Å, so either may be a shelf and no true minimum.", "top_above_the_reactants_eV": {"rev-vdW-DF2": 0.83, "r²SCAN+rVV10": 0.76, "optB88-vdW": 0.86, "RPBE": 0.87, "range": "0.11 eV, 13% of their mean size (0.10 eV without RPBE)"}, "reaction_energy_eV": {"rev-vdW-DF2": 0.29, "r²SCAN+rVV10": 0.22, "optB88-vdW": 0.29, "RPBE": 0.34, "range": "0.12 eV, 42% of their mean size (0.07 eV without RPBE)", "signs": "agree"}, "rates": {"about": "By transition-state theory, at kT/h over the highest in free energy of the top and the two sides, with no tunnelling, diffusion or count of equivalent paths. Where two fragments meet, a constant is per site, and is to be multiplied by both coverages. The adsorbate's atoms vibrate harmonically on a rigid slab, with imaginary modes and those under 50 cm⁻¹ raised to that, which understates the entropy of what is loosely bound.", "°C": [200, 300, 400], "forward": {"rev-vdW-DF2_zero_point_change_to_the_top_eV": -0.15, "rev-vdW-DF2_prefactor_over_the_top_at_300_°C_per_s": "1.0e+13", "log10_rate_constant_per_s": {"rev-vdW-DF2": [5.8, 7.1, 8.0], "r²SCAN+rVV10": [6.5, 7.7, 8.5], "optB88-vdW": [5.5, 6.8, 7.8], "RPBE": [5.4, 6.7, 7.7], "range": [1.1, 1.0, 0.8], "range_without_RPBE": [1.0, 0.9, 0.7]}}, "backward": {"rev-vdW-DF2_zero_point_change_to_the_top_eV": -0.01, "rev-vdW-DF2_prefactor_over_the_top_at_300_°C_per_s": "6.9e+12", "log10_rate_constant_per_s": {"rev-vdW-DF2": [7.2, 8.2, 8.9], "r²SCAN+rVV10": [7.1, 8.1, 8.8], "optB88-vdW": [6.9, 8.0, 8.7], "RPBE": [7.3, 8.3, 9.0], "range": [0.4, 0.3, 0.3], "range_without_RPBE": [0.3, 0.2, 0.2]}}}, "in_rev-vdW-DF2": {"apart": {"CH2NCH*": "C to 2 Ir; N to 1 Ir", "CHNCH*": "C to 1 Ir; C to 2 Ir", "H*": "H to 1 Ir"}, "along_the_path": {"before": {"eV_against_the_top_on_the_structures_mesh": -0.06, "parting_C4–H5_Å": 1.19, "bonded": "C to 1 Ir (×2); H to 1 Ir"}, "top": {"eV_against_the_top_on_the_structures_mesh": 0.0, "parting_C4–H5_Å": 1.47, "bonded": "C to 1 Ir; C to 2 Ir; H to 1 Ir"}, "after": {"eV_against_the_top_on_the_structures_mesh": -0.47, "parting_C4–H5_Å": 2.82, "bonded": "C to 1 Ir; C to 2 Ir; H to 2 Ir"}}, "at_the_top": {"bonds_to_the_slab_Å": {"C1–Ir(s)": [2.0], "C4–Ir(s)": [2.11, 2.36], "H5–Ir(s)": [1.67]}, "own_bonds_Å": {"C1–H2": 1.1, "C1–N3": 1.29, "N3–C4": 1.39, "C4–H6": 1.1}, "bader_charge_e": -0.2, "bader_charges_e": {"C1": 0.51, "H2": 0.07, "N3": -1.09, "C4": 0.22, "H5": 0.0, "H6": 0.08}, "work_function_eV": {"clean": 5.75, "with_it": 5.57}, "d_band_centre_of_the_bonded_atoms_when_clean_eV": -2.13, "largest_move_of_a_slab_atom_Å": 0.13, "wavenumbers_cm-1": "630i 115 174 221 381 441 521 628 682 806 973 1031 1184 1225 1443 1870 2994 3010", "structure_Å": "C1 0.00 0.00 2.10; H2 0.01 0.89 2.74; N3 -0.14 -1.15 2.67; C4 -0.08 -2.29 1.87; H5 1.38 -2.42 1.77; H6 -0.16 -3.22 2.45; Ir(s) 0.10 0.16 0.11; Ir(s) -1.24 -2.30 0.11; Ir(s) 1.48 -2.29 0.10"}}, "run_times": ["a search for a fragment's poses with the learned potential PET-MAD (102 atoms): 479 s on 16 vCPUs (AMD EPYC).", "a search for a step's saddles with the learned potential PET-MAD (102 atoms): 1,728 s on 16 vCPUs (AMD EPYC).", "rev-vdW-DF2 search for a saddle and its ends in our DFT code, with the learned potential PET-MAD choosing the steps (102 atoms): 1,219 s on 16 vCPUs (AMD EPYC).", "rev-vdW-DF2 relaxation of a slab in our DFT code (96 atoms): 58 s on 16 vCPUs (AMD EPYC).", "rev-vdW-DF2 single point on a slab in our DFT code, with a search for lower electronic states, 3 runs (96 to 102 atoms): 30 to 626 s each on 16 vCPUs (AMD EPYC).", "r²SCAN+rVV10 single point on a slab in our DFT code, with a search for lower electronic states, 2 runs (96 to 102 atoms): 206 to 278 s each on 16 vCPUs (AMD EPYC).", "optB88-vdW single point on a slab in our DFT code, with a search for lower electronic states, 2 runs (96 to 102 atoms): 52 to 147 s each on 16 vCPUs (AMD EPYC).", "RPBE single point on a slab in our DFT code, with a search for lower electronic states, 2 runs (96 to 102 atoms): 39 to 88 s each on 16 vCPUs (AMD EPYC).", "searches for saddles and their ends with a learned potential, and not DFT (102 atoms): 12 s on one shared H100.", "rev-vdW-DF2 force constants of an adsorbate by finite differences in our DFT code (102 atoms): 1,395 s on 16 vCPUs (Intel Xeon)."]}